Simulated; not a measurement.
{"subject": "Diffusion of B along the Σ7 (0001) twist boundary of Ru (hcp)", "series": ["Solutes and the host's own atoms diffusing along the Σ7 (0001) twist boundary of Ru (hcp), in which the moving element changes", "Diffusion of B along grain boundaries of Ru (hcp), in which the boundary changes", "Diffusion of B along the Σ7 (0001) twist boundary of metals, in which the host changes"], "method": "Plane-wave PAW r²SCAN, at a cutoff of 450 eV, with no spin–orbit coupling, zero-point energy, tunnelling or entropy. The periodic cell has 252 sites and one defect, 12.4 Å from its images. Its size is fixed, as are the atoms at its second boundary, 12.9 Å away. The perfect crystal's cell has 96 sites, and meshes that are about as dense. A learned potential proposed the defect's forms and the hops between them, some of several atoms at once, within about 4.5 Å of the boundary. An optimiser of ours then relaxed on r²SCAN's forces the forms that might be lowest, and the forms and saddles of the lowest routes, aiming at 0.03 eV/Å, on 4 k-points and with a Gaussian smearing of 0.25 eV. Those runs had no spin. For some lesser hop it found only a path that stays under the route's top, and no saddle. Hops in which atoms pass from site to site in a ring round the cell were left out. Each relaxed hop was traced from end to end, in steps that move no atom by more than about 1 Å, so a short one may have no points but its ends and its top. No frequencies were calculated. Each energy is a single point on 20 k-points, with a search for lower electronic states, extrapolated from a smearing of 0.15 eV. There the program solves a few k-points and interpolates to the rest, and the search's trials take a coarser mesh. The other methods are such single points on r²SCAN's deciding structures, on 20 k-points, scaled to their own volume of Ru: PBEsol (360 eV, lengths × 0.9954) and RPBE (360 eV, lengths × 1.0116). Lengths, charges and moments are r²SCAN's. A route is a chain of hops that carries B on without end, at least partly along the named direction, and its migration barrier is its highest point over that defect's lowest form. Each activation energy counts from the lowest state in its own cell, so where the boundary binds the mover it can have a higher one than the crystal and still carry more. An activation energy adds the cost of forming that defect from the lowest state of B in the same cell, with the host's atoms taken from or given to the perfect crystal. B was made to travel only as an interstitial.", "known_errors": "In random cases without a gap, a second search, twice as hard and on another potential, changed the easiest direction's value by 0.03 eV on average (2% of the mean value), and by over 0.1 eV in 4 of 32, and the other direction's by 0.02 eV on average (1% of the mean value), and by over 0.1 eV in 3 of 32. In tests, mostly of metals' grain boundaries, a new search in a cell of about twice the area changed the easiest direction's value by 0.15 eV on average (8% of the mean value), and by over 0.1 eV in 7 of 12, and the other direction's by 0.13 eV on average (6% of the mean value), and by over 0.1 eV in 3 of 11. One ordered boundary or interface at 0 K isn't a real one, which is more disordered and has many routes.", "lab_check": "This sort missed its lab check, of activation energies in metals. Differences between guests in one metal were off by 0.41 eV, or 148% of their measured size. Differences between metals' self-diffusion were off by 0.50 eV, or 54% of their measured size. Most guests' measurements are of the triple product, which includes segregation, and were compared with the route's top over the guest in the perfect crystal. The median of three of our higher-energy boundaries stood for a polycrystal. Each was taken in its easiest direction, though a real polycrystal needs the harder ones too.", "clean_boundary": {"method": "r²SCAN", "crystal": "hcp", "sigma": 7, "disorientation_deg": 21.79, "energy_J_m2": 1.159, "excess_volume_A": 0.14, "work_of_separation_J_m2": 4.52, "roomiest_hole_radius_A": 1.98, "roomiest_hole_radius_in_the_bulk_A": 1.89, "repeat_in_coincidence_cells": 1, "found_by": "A search of 5,149 trials on interatomic potentials, ranked by the learned PET-MAD, varied the grains' slide, the boundary's number of atoms and its repeat, at the crystal's composition. r²SCAN relaxed the lowest candidates, and this is the lowest of those that ended soundly, or the simplest that ties with it. Another form lies within 3% of its energy."}, "in_the_perfect_crystal": [{"defect": "B on a site", "searched": {"PET-MAD": {"starts": 5, "forms": 1}, "r²SCAN": {"forms": 1}}, "forms": [{"form": "A", "B": {"neighbours_A": {"Ru": [2.2, 2.2, 2.42, 2.43, 2.51, 2.52]}, "next_atom_beyond_those_A": 2.78, "Voronoi_volume_A3": 12.8, "from_the_nearest_Ru_site_A": 0.63, "Bader_charge_e": -0.16}, "over_the_lowest_form_eV": {"r²SCAN": 0.0}}], "lowest_form_over_the_lowest_state_of_B_here_eV": {"r²SCAN": 1.07, "PBEsol": 1.0, "RPBE": 1.1}}, {"defect": "B as an interstitial", "searched": {"PET-MAD": {"starts": 19, "forms": 2, "paths": 4}, "r²SCAN": {"forms": 1, "paths": 1}}, "forms": [{"form": "A", "B": {"neighbours_A": {"Ru": [2.01, 2.02, 2.02, 2.02, 2.02, 2.02]}, "next_atom_beyond_those_A": 3.33, "Voronoi_volume_A3": 8.2, "Bader_charge_e": -0.12}, "over_the_lowest_form_eV": {"r²SCAN": 0.0}}], "lowest_form_over_the_lowest_state_of_B_here_eV": {"r²SCAN": 0.0, "PBEsol": 0.0, "RPBE": 0.0}, "main_hops": [{"hop": 1, "between_forms": ["A", "A"], "atoms_that_move_A": [["B", 2.13]], "B_at_the_top": {"neighbours_A": {"Ru": [1.87, 1.87, 1.87]}, "next_atom_beyond_those_A": 2.62, "Voronoi_volume_A3": 9.5, "Bader_charge_e": 0.65}, "top_over_its_two_ends_eV": {"r²SCAN": [1.75, 1.75]}, "top_over_the_lowest_form_eV": {"r²SCAN": 1.75}}], "lowest_route_in_any_direction": {"hops_in_a_repeat": 2, "repeat_A": 4.26, "highest_hop": 1, "migration_barrier_eV": {"r²SCAN": 1.75, "PBEsol": 1.81, "RPBE": 1.67}}}], "at_the_boundary": [{"defect": "B on a site", "searched": {"PET-MAD": {"starts": 22, "forms": 6}, "r²SCAN": {"forms": 1}}, "forms": [{"form": "A", "B": {"height_A": 1.58, "neighbours_A": {"Ru": [2.1, 2.2, 2.23, 2.41, 2.47, 2.5, 2.68]}, "next_atom_beyond_those_A": 2.86, "Voronoi_volume_A3": 11.8, "from_the_nearest_Ru_site_A": 0.55, "Bader_charge_e": -0.11}, "over_the_lowest_form_eV": {"r²SCAN": 0.0}}], "lowest_form_over_the_lowest_state_of_B_here_eV": {"r²SCAN": 1.13, "PBEsol": 1.11, "RPBE": 1.12}}, {"defect": "B as an interstitial", "searched": {"PET-MAD": {"starts": 73, "forms": 11, "paths": 100}, "r²SCAN": {"forms": 2, "paths": 2, "further_tops_looked_at": 5}}, "forms": [{"form": "A", "B": {"height_A": 0.0, "neighbours_A": {"Ru": [2.0, 2.0, 2.1, 2.1, 2.14, 2.14]}, "next_atom_beyond_those_A": 3.21, "Voronoi_volume_A3": 9.4, "Bader_charge_e": -0.06}, "over_the_lowest_form_eV": {"r²SCAN": 0.0}}, {"form": "B", "B": {"height_A": 0.06, "neighbours_A": {"Ru": [1.96, 1.98, 2.05, 2.08, 2.13, 2.29]}, "next_atom_beyond_those_A": 3.03, "Voronoi_volume_A3": 9.1, "Bader_charge_e": -0.06}, "over_the_lowest_form_eV": {"r²SCAN": 0.48}}], "lowest_form_over_the_lowest_state_of_B_here_eV": {"r²SCAN": 0.0, "PBEsol": 0.0, "RPBE": 0.0}, "main_hops": [{"hop": 1, "between_forms": ["B", "A"], "atoms_that_move_A": [["B", 2.8]], "B_at_the_top": {"height_A": 0.08, "neighbours_A": {"Ru": [1.91, 1.93, 2.04, 2.18, 2.24]}, "next_atom_beyond_those_A": 2.47, "Voronoi_volume_A3": 9.3, "Bader_charge_e": 0.03}, "top_over_its_two_ends_eV": {"r²SCAN": [0.68, 1.16]}, "top_over_the_lowest_form_eV": {"r²SCAN": 1.16}}, {"hop": 2, "between_forms": ["B", "B"], "atoms_that_move_A": [["B", 2.86]], "B_at_the_top": {"height_A": 0.09, "neighbours_A": {"Ru": [1.86, 1.88]}, "next_atom_beyond_those_A": 2.16, "Voronoi_volume_A3": 9.5, "Bader_charge_e": 0.18}, "top_over_its_two_ends_eV": {"r²SCAN": [1.71, 1.71]}, "top_over_the_lowest_form_eV": {"r²SCAN": 2.18}}], "lowest_route_along_[3-1-20]": {"hops_in_a_repeat": 3, "repeat_A": {"[3-1-20]": 6.2, "[-15-40]": 3.58}, "highest_hop": 2, "migration_barrier_eV": {"r²SCAN": 2.18, "PBEsol": 2.26, "RPBE": 2.03}}, "lowest_route_along_[-15-40]": {"hops_in_a_repeat": 3, "repeat_A": {"[3-1-20]": 6.2, "[-15-40]": 3.58}, "highest_hop": 2, "migration_barrier_eV": {"r²SCAN": 2.18, "PBEsol": 2.26, "RPBE": 2.03}}}], "result": {"in the perfect crystal": {"carried_in_r²SCAN_by": "B as an interstitial", "activation_energy_eV": {"r²SCAN": 1.75, "PBEsol": 1.81, "RPBE": 1.67}}, "along [3-1-20]": {"carried_in_r²SCAN_by": "B as an interstitial", "activation_energy_eV": {"r²SCAN": 2.18, "PBEsol": 2.26, "RPBE": 2.03}}, "along [-15-40]": {"carried_in_r²SCAN_by": "B as an interstitial", "activation_energy_eV": {"r²SCAN": 2.18, "PBEsol": 2.26, "RPBE": 2.03}}, "segregation_energy_eV_negative_if_bound": {"r²SCAN": -1.33, "PBEsol": -1.35, "RPBE": -1.22}, "easiest_top_over_the_lowest_state_in_the_perfect_crystal_eV": {"r²SCAN": 0.85, "PBEsol": 0.91, "RPBE": 0.82}, "easiest_direction_less_the_perfect_crystal_eV": {"r²SCAN": 0.43, "PBEsol": 0.45, "RPBE": 0.37}, "agreement": "The methods agree on the sign. In r²SCAN, PBEsol and RPBE the activation energy is higher along the boundary. They span 0.08 eV, or 18% of the largest.", "with_the_segregation_energy_counted": {"about": "That difference plus the segregation energy is the change in the activation energy of the flux of B, while it's dilute and in equilibrium with the perfect crystal. A strongly bound one soon fills its sites, and then gains less.", "easiest_direction_less_the_perfect_crystal_eV": {"r²SCAN": -0.9, "PBEsol": -0.9, "RPBE": -0.85}, "agreement": "The methods agree on the sign. In r²SCAN, PBEsol and RPBE that flux has a lower activation energy along the boundary. They span 0.05 eV, or 6% of the largest."}, "log10_rates": {"about": "The common logarithm of (kT/h) exp(−E/kT), per second, with that activation energy as E. The prefactor is assumed, and entropies and correlation are left out, so it may be off by a few powers of ten.", "at_100_C": {"easiest direction": {"r²SCAN": -16.6, "PBEsol": -17.6, "RPBE": -14.5, "spread": 3.1}, "perfect crystal": {"r²SCAN": -10.7, "PBEsol": -11.6, "RPBE": -9.7, "spread": 1.9}}, "at_400_C": {"easiest direction": {"r²SCAN": -3.2, "PBEsol": -3.8, "RPBE": -2.1, "spread": 1.7}, "perfect crystal": {"r²SCAN": 0.0, "PBEsol": -0.4, "RPBE": 0.6, "spread": 1.0}}}}, "structures": {"of": "B as an interstitial, at the boundary, relaxed in r²SCAN", "cell_A": [[12.3917, 0.0, 0.0], [-6.1959, 10.7316, 0.0], [0.0, 0.0, 25.8435]], "boundary_at_z_A": 12.92, "symbols": "Ru Ru Ru Ru Ru Ru Ru Ru Ru Ru Ru Ru Ru Ru Ru Ru Ru Ru Ru Ru Ru Ru Ru Ru Ru Ru Ru Ru Ru Ru Ru Ru Ru Ru Ru Ru Ru Ru Ru Ru Ru Ru Ru Ru Ru Ru Ru Ru Ru Ru Ru Ru Ru Ru Ru Ru Ru Ru Ru Ru Ru Ru Ru Ru Ru Ru Ru Ru Ru Ru Ru Ru Ru Ru Ru Ru Ru Ru Ru Ru Ru Ru Ru Ru Ru Ru Ru Ru Ru Ru Ru Ru Ru Ru Ru Ru Ru Ru Ru Ru Ru Ru Ru Ru Ru Ru Ru Ru Ru Ru Ru Ru Ru Ru Ru Ru Ru Ru Ru Ru Ru Ru Ru Ru Ru Ru Ru Ru Ru Ru Ru Ru Ru Ru Ru Ru Ru Ru Ru Ru Ru Ru Ru Ru Ru Ru Ru Ru Ru Ru Ru Ru Ru Ru Ru Ru Ru Ru Ru Ru Ru Ru Ru Ru Ru Ru Ru Ru Ru Ru Ru Ru Ru Ru Ru Ru Ru Ru Ru Ru Ru Ru Ru Ru Ru Ru Ru Ru Ru Ru Ru Ru Ru Ru Ru Ru Ru Ru Ru Ru Ru Ru Ru Ru Ru Ru Ru Ru Ru Ru Ru Ru Ru Ru Ru Ru Ru Ru Ru Ru Ru Ru Ru Ru Ru Ru Ru Ru Ru Ru Ru Ru Ru Ru Ru Ru Ru Ru Ru Ru Ru Ru Ru Ru Ru Ru Ru Ru Ru Ru Ru Ru B", "lowest_form_A": [[2.06, 3.58, 1.09], [-0.6, 4.1, 1.16], [-2.34, 2.05, 1.16], [-3.25, 4.58, 1.16], [0.36, 1.55, 1.19], [1.16, 6.06, 1.19], [4.67, 3.12, 1.19], [-4.67, 3.12, 24.66], [-0.36, 1.55, 24.66], [-1.16, 6.06, 24.66], [2.34, 2.05, 24.69], [3.25, 4.58, 24.69], [0.6, 4.1, 24.69], [-2.06, 3.58, 24.75], [8.26, 7.15, 1.09], [5.6, 7.68, 1.16], [3.85, 5.62, 1.16], [2.94, 8.16, 1.16], [6.56, 5.12, 1.19], [7.35, 9.64, 1.19], [10.87, 6.7, 1.19], [1.52, 6.7, 24.66], [5.83, 5.12, 24.66], [5.04, 9.64, 24.66], [8.54, 5.62, 24.69], [9.45, 8.16, 24.69], [6.8, 7.68, 24.69], [4.13, 7.15, 24.75], [2.06, 10.73, 1.09], [-0.6, 11.26, 1.16], [-2.34, 9.2, 1.16], [-3.25, 11.74, 1.16], [0.36, 8.7, 1.19], [1.16, 13.22, 1.19], [4.67, 10.27, 1.19], [-4.67, 10.27, 24.66], [-0.36, 8.7, 24.66], [-1.16, 13.22, 24.66], [2.34, 9.2, 24.69], [3.25, 11.74, 24.69], [0.6, 11.26, 24.69], [-2.06, 10.73, 24.75], [-4.7, 4.08, 3.25], [-1.16, 1.05, 3.25], [-0.31, 5.63, 3.25], [3.24, 2.57, 3.25], [0.6, 3.09, 3.25], [2.38, 5.12, 3.25], [-2.06, 3.59, 3.29], [2.08, 3.61, 5.35], [-2.35, 2.08, 5.38], [-0.58, 4.12, 5.37], [-3.23, 4.63, 5.38], [0.32, 1.57, 5.38], [1.19, 6.16, 5.39], [4.74, 3.1, 5.38], [-0.28, 5.67, 7.52], [-1.16, 1.07, 7.51], [-4.69, 4.13, 7.52], [2.38, 5.16, 7.53], [0.61, 3.13, 7.53], [3.27, 2.61, 7.52], [-2.05, 3.62, 7.55], [2.1, 3.63, 9.61], [-3.2, 4.66, 9.65], [-0.57, 4.15, 9.66], [-2.34, 2.1, 9.66], [4.74, 3.15, 9.65], [1.2, 6.18, 9.67], [0.31, 1.62, 9.61], [-0.33, 5.7, 11.73], [-1.12, 1.17, 11.73], [-4.64, 4.11, 11.73], [0.6, 3.13, 11.75], [2.37, 5.16, 11.76], [3.3, 2.64, 11.77], [-2.02, 3.62, 11.82], [2.04, 3.51, 14.02], [-2.4, 5.06, 14.08], [-3.28, 2.52, 14.09], [-0.63, 2.98, 14.06], [4.63, 3.95, 14.09], [0.33, 5.53, 14.11], [1.12, 1.0, 14.14], [-0.35, 1.48, 16.19], [-1.2, 6.06, 16.18], [-4.74, 3.02, 16.18], [3.21, 4.55, 16.17], [0.56, 4.01, 16.18], [2.33, 1.99, 16.18], [-2.09, 3.52, 16.22], [2.04, 3.53, 18.29], [-3.27, 2.51, 18.31], [-0.62, 3.02, 18.31], [-2.38, 5.06, 18.31], [1.15, 0.98, 18.32], [0.28, 5.58, 18.32], [4.69, 4.04, 18.32], [-1.19, 6.1, 20.46], [-0.32, 1.51, 20.46], [-4.73, 3.04, 20.45], [3.23, 4.57, 20.47], [0.58, 4.06, 20.47], [2.35, 2.02, 20.47], [-2.08, 3.55, 20.48], [2.06, 3.56, 22.55], [-3.24, 2.54, 22.59], [-0.6, 3.06, 22.59], [-2.38, 5.09, 22.59], [0.31, 5.61, 22.59], [1.16, 1.02, 22.59], [4.7, 4.06, 22.59], [1.49, 7.66, 3.25], [5.03, 4.63, 3.25], [5.89, 9.21, 3.25], [9.44, 6.14, 3.25], [6.8, 6.67, 3.25], [8.57, 8.7, 3.25], [4.14, 7.17, 3.3], [8.28, 7.18, 5.36], [3.85, 5.65, 5.38], [5.62, 7.69, 5.38], [2.97, 8.2, 5.38], [6.51, 5.14, 5.39], [7.39, 9.73, 5.38], [10.93, 6.68, 5.38], [5.92, 9.24, 7.52], [5.04, 4.65, 7.53], [1.5, 7.7, 7.53], [8.58, 8.73, 7.52], [6.81, 6.69, 7.53], [9.46, 6.18, 7.53], [4.16, 7.2, 7.56], [8.29, 7.2, 9.61], [3.0, 8.24, 9.66], [5.64, 7.72, 9.67], [3.86, 5.68, 9.67], [10.94, 6.72, 9.65], [7.41, 9.76, 9.63], [6.54, 5.17, 9.66], [5.89, 9.26, 11.71], [5.09, 4.75, 11.75], [1.57, 7.68, 11.74], [6.82, 6.68, 11.77], [8.64, 8.71, 11.69], [9.48, 6.22, 11.78], [4.18, 7.21, 11.83], [8.25, 7.06, 14.04], [3.79, 8.64, 14.09], [2.92, 6.1, 14.09], [5.56, 6.55, 14.07], [10.83, 7.54, 14.1], [6.36, 9.02, 14.26], [7.31, 4.59, 14.12], [5.84, 5.05, 16.19], [4.95, 9.65, 16.24], [1.45, 6.6, 16.18], [9.41, 8.11, 16.2], [6.76, 7.55, 16.24], [8.53, 5.57, 16.19], [4.1, 7.1, 16.23], [8.24, 7.1, 18.32], [2.92, 6.09, 18.31], [5.57, 6.59, 18.32], [3.8, 8.64, 18.32], [7.35, 4.56, 18.32], [6.47, 9.15, 18.34], [10.89, 7.61, 18.32], [5.0, 9.68, 20.46], [5.88, 5.08, 20.46], [1.46, 6.62, 20.45], [9.43, 8.15, 20.47], [6.77, 7.63, 20.47], [8.54, 5.59, 20.47], [4.11, 7.12, 20.49], [8.25, 7.14, 22.55], [2.95, 6.11, 22.59], [5.6, 6.64, 22.59], [3.82, 8.67, 22.59], [6.5, 9.18, 22.59], [7.36, 4.6, 22.59], [10.9, 7.63, 22.59], [-4.7, 11.24, 3.25], [-1.16, 8.21, 3.25], [-0.31, 12.79, 3.25], [3.24, 9.72, 3.26], [0.6, 10.24, 3.25], [2.38, 12.27, 3.25], [-2.06, 10.75, 3.29], [2.08, 10.76, 5.36], [-2.34, 9.23, 5.38], [-0.57, 11.27, 5.37], [-3.22, 11.78, 5.37], [0.32, 8.72, 5.39], [1.19, 13.31, 5.39], [4.73, 10.25, 5.38], [-0.28, 12.82, 7.52], [-1.15, 8.23, 7.52], [-4.69, 11.29, 7.51], [2.38, 12.3, 7.54], [0.62, 10.27, 7.54], [3.27, 9.75, 7.54], [-2.03, 10.77, 7.53], [2.1, 10.78, 9.62], [-3.16, 11.83, 9.6], [-0.56, 11.3, 9.66], [-2.32, 9.26, 9.65], [4.74, 10.3, 9.66], [1.2, 13.33, 9.66], [0.35, 8.74, 9.67], [-0.32, 12.84, 11.73], [-1.12, 8.32, 11.74], [-4.64, 11.45, 11.59], [0.61, 10.28, 11.76], [2.37, 12.32, 11.76], [3.3, 9.79, 11.78], [-2.0, 10.78, 11.8], [2.05, 10.67, 14.02], [-2.38, 12.21, 14.08], [-3.22, 9.62, 14.15], [-0.65, 10.14, 14.07], [4.62, 11.12, 14.11], [0.32, 12.69, 14.12], [1.1, 8.16, 14.12], [-0.35, 8.63, 16.19], [-1.2, 13.21, 16.18], [-4.75, 10.16, 16.22], [3.21, 11.71, 16.18], [0.56, 11.17, 16.19], [2.32, 9.15, 16.18], [-2.09, 10.68, 16.24], [2.04, 10.69, 18.29], [-3.27, 9.66, 18.32], [-0.62, 10.18, 18.31], [-2.39, 12.22, 18.32], [1.15, 8.14, 18.32], [0.28, 12.73, 18.32], [4.69, 11.2, 18.34], [-1.19, 13.25, 20.46], [-0.32, 8.66, 20.46], [-4.73, 10.2, 20.46], [3.22, 11.73, 20.47], [0.58, 11.21, 20.47], [2.34, 9.17, 20.47], [-2.08, 10.7, 20.48], [2.06, 10.72, 22.55], [-3.25, 9.69, 22.59], [-0.6, 10.22, 22.59], [-2.38, 12.24, 22.59], [0.31, 12.76, 22.59], [1.16, 8.18, 22.59], [4.7, 11.21, 22.59], [1.31, -0.75, 12.92]], "top_of_the_easiest_route_A": [[2.06, 3.58, 1.09], [-0.6, 4.1, 1.16], [-2.34, 2.05, 1.16], [-3.25, 4.58, 1.16], [0.36, 1.55, 1.19], [1.16, 6.06, 1.19], [4.67, 3.12, 1.19], [-4.67, 3.12, 24.66], [-0.36, 1.55, 24.66], [-1.16, 6.06, 24.66], [2.34, 2.05, 24.69], [3.25, 4.58, 24.69], [0.6, 4.1, 24.69], [-2.06, 3.58, 24.75], [8.26, 7.15, 1.09], [5.6, 7.68, 1.16], [3.85, 5.62, 1.16], [2.94, 8.16, 1.16], [6.56, 5.12, 1.19], [7.35, 9.64, 1.19], [10.87, 6.7, 1.19], [1.52, 6.7, 24.66], [5.83, 5.12, 24.66], [5.04, 9.64, 24.66], [8.54, 5.62, 24.69], [9.45, 8.16, 24.69], [6.8, 7.68, 24.69], [4.13, 7.15, 24.75], [2.06, 10.73, 1.09], [-0.6, 11.26, 1.16], [-2.34, 9.2, 1.16], [-3.25, 11.74, 1.16], [0.36, 8.7, 1.19], [1.16, 13.22, 1.19], [4.67, 10.27, 1.19], [-4.67, 10.27, 24.66], [-0.36, 8.7, 24.66], [-1.16, 13.22, 24.66], [2.34, 9.2, 24.69], [3.25, 11.74, 24.69], [0.6, 11.26, 24.69], [-2.06, 10.73, 24.75], [-4.69, 4.1, 3.25], [-1.15, 1.06, 3.25], [-0.29, 5.64, 3.25], [3.26, 2.58, 3.25], [0.61, 3.1, 3.25], [2.39, 5.13, 3.25], [-2.04, 3.6, 3.29], [2.11, 3.63, 5.36], [-2.31, 2.1, 5.38], [-0.55, 4.14, 5.38], [-3.2, 4.65, 5.37], [0.34, 1.58, 5.38], [1.22, 6.18, 5.39], [4.76, 3.13, 5.37], [-0.23, 5.7, 7.52], [-1.11, 1.1, 7.53], [-4.64, 4.17, 7.52], [2.43, 5.19, 7.53], [0.66, 3.15, 7.53], [3.31, 2.65, 7.51], [-2.0, 3.65, 7.55], [2.15, 3.67, 9.62], [-3.13, 4.72, 9.64], [-0.51, 4.19, 9.67], [-2.27, 2.14, 9.67], [4.8, 3.19, 9.63], [1.26, 6.23, 9.66], [0.4, 1.63, 9.66], [-0.25, 5.77, 11.72], [-1.04, 1.21, 11.76], [-4.56, 4.18, 11.72], [0.66, 3.17, 11.76], [2.42, 5.21, 11.74], [3.34, 2.72, 11.77], [-1.96, 3.66, 11.81], [2.0, 3.47, 14.02], [-2.46, 5.01, 14.08], [-3.34, 2.48, 14.09], [-0.68, 2.92, 14.05], [4.57, 3.9, 14.09], [0.24, 5.48, 14.12], [1.05, 0.91, 14.13], [-0.4, 1.44, 16.2], [-1.25, 6.01, 16.18], [-4.81, 2.96, 16.18], [3.16, 4.51, 16.17], [0.51, 3.97, 16.2], [2.26, 1.95, 16.17], [-2.14, 3.48, 16.22], [2.0, 3.5, 18.29], [-3.31, 2.48, 18.31], [-0.66, 2.99, 18.31], [-2.43, 5.02, 18.31], [1.1, 0.97, 18.36], [0.24, 5.54, 18.32], [4.64, 4.0, 18.31], [-1.22, 6.07, 20.46], [-0.35, 1.49, 20.47], [-4.76, 3.02, 20.45], [3.2, 4.55, 20.46], [0.55, 4.04, 20.47], [2.32, 2.0, 20.47], [-2.11, 3.53, 20.49], [2.04, 3.55, 22.55], [-3.26, 2.52, 22.59], [-0.62, 3.05, 22.59], [-2.39, 5.08, 22.6], [0.29, 5.6, 22.59], [1.15, 1.02, 22.6], [4.69, 4.05, 22.59], [1.51, 7.67, 3.25], [5.05, 4.64, 3.25], [5.9, 9.22, 3.25], [9.45, 6.15, 3.25], [6.81, 6.68, 3.25], [8.58, 8.71, 3.25], [4.15, 7.18, 3.3], [8.3, 7.2, 5.36], [3.88, 5.67, 5.38], [5.65, 7.71, 5.38], [3.0, 8.22, 5.37], [6.54, 5.16, 5.38], [7.42, 9.75, 5.38], [10.96, 6.7, 5.38], [5.97, 9.28, 7.52], [5.09, 4.69, 7.52], [1.55, 7.74, 7.52], [8.62, 8.76, 7.53], [6.86, 6.73, 7.54], [9.51, 6.22, 7.53], [4.2, 7.23, 7.55], [8.35, 7.25, 9.63], [3.05, 8.29, 9.65], [5.68, 7.76, 9.67], [3.92, 5.72, 9.67], [10.99, 6.77, 9.64], [7.47, 9.8, 9.67], [6.6, 5.22, 9.67], [5.96, 9.31, 11.74], [5.15, 4.78, 11.76], [1.61, 7.75, 11.72], [6.85, 6.75, 11.77], [8.63, 8.79, 11.78], [9.56, 6.28, 11.79], [4.23, 7.23, 11.81], [8.2, 6.99, 14.01], [3.7, 8.6, 14.08], [2.86, 6.06, 14.09], [5.5, 6.51, 14.06], [10.77, 7.48, 14.1], [6.37, 9.07, 14.16], [7.23, 4.49, 14.12], [5.79, 5.01, 16.2], [4.9, 9.6, 16.2], [1.4, 6.56, 16.17], [9.4, 7.98, 16.31], [6.7, 7.54, 16.22], [8.46, 5.51, 16.18], [4.06, 7.06, 16.22], [8.18, 7.05, 18.33], [2.88, 6.06, 18.31], [5.53, 6.56, 18.32], [3.75, 8.6, 18.31], [7.3, 4.51, 18.32], [6.4, 9.11, 18.35], [10.87, 7.57, 18.36], [4.96, 9.66, 20.47], [5.85, 5.06, 20.46], [1.44, 6.6, 20.46], [9.4, 8.12, 20.48], [6.74, 7.61, 20.48], [8.51, 5.57, 20.47], [4.08, 7.11, 20.49], [8.24, 7.13, 22.56], [2.94, 6.1, 22.59], [5.58, 6.63, 22.59], [3.8, 8.65, 22.59], [6.49, 9.17, 22.6], [7.34, 4.59, 22.6], [10.88, 7.62, 22.6], [-4.69, 11.25, 3.25], [-1.15, 8.22, 3.25], [-0.29, 12.8, 3.25], [3.26, 9.73, 3.25], [0.62, 10.25, 3.25], [2.39, 12.29, 3.25], [-2.04, 10.76, 3.29], [2.12, 10.78, 5.35], [-2.32, 9.25, 5.37], [-0.54, 11.29, 5.37], [-3.2, 11.81, 5.37], [0.35, 8.73, 5.38], [1.23, 13.33, 5.38], [4.77, 10.28, 5.38], [-0.22, 12.88, 7.49], [-1.1, 8.26, 7.51], [-4.66, 11.31, 7.51], [2.44, 12.34, 7.52], [0.68, 10.29, 7.5], [3.32, 9.78, 7.53], [-1.99, 10.81, 7.52], [2.17, 10.82, 9.61], [-3.16, 11.9, 9.58], [-0.41, 11.36, 9.53], [-2.27, 9.29, 9.64], [4.81, 10.33, 9.65], [1.29, 13.4, 9.64], [0.4, 8.79, 9.65], [-0.18, 12.93, 11.69], [-1.05, 8.38, 11.76], [-4.56, 11.36, 11.71], [0.69, 10.34, 11.72], [2.44, 12.36, 11.74], [3.35, 9.85, 11.79], [-1.82, 11.02, 11.53], [1.99, 10.63, 14.02], [-2.48, 12.19, 14.09], [-3.54, 9.38, 14.4], [-0.74, 10.07, 14.03], [4.57, 11.06, 14.09], [0.22, 12.64, 14.12], [1.04, 8.1, 14.11], [-0.41, 8.59, 16.19], [-1.27, 13.17, 16.18], [-4.89, 10.16, 16.3], [3.15, 11.67, 16.17], [0.49, 11.12, 16.19], [2.25, 9.11, 16.17], [-2.15, 10.62, 16.25], [1.99, 10.66, 18.29], [-3.32, 9.63, 18.34], [-0.66, 10.14, 18.32], [-2.44, 12.18, 18.31], [1.1, 8.1, 18.32], [0.22, 12.69, 18.32], [4.64, 11.16, 18.32], [-1.22, 13.23, 20.46], [-0.34, 8.64, 20.47], [-4.77, 10.18, 20.46], [3.2, 11.71, 20.46], [0.55, 11.19, 20.47], [2.32, 9.15, 20.46], [-2.11, 10.68, 20.49], [2.04, 10.71, 22.55], [-3.26, 9.68, 22.59], [-0.62, 10.21, 22.59], [-2.39, 12.23, 22.59], [0.29, 12.75, 22.59], [1.15, 8.17, 22.59], [4.69, 11.2, 22.6], [3.44, -0.4, 13.01]]}, "run_times": ["search for forms and paths on the learned potential PET-MAD, 12 runs (96 to 253 atoms): 2 to 1,071 s each on 8 vCPUs (AMD EPYC, Intel Xeon).", "search for forms and paths on the learned potential PET-MAD (253 atoms): 3,570 s on 16 vCPUs (AMD EPYC).", "force constants on the learned potential PET-MAD, from which DFT's optimiser starts, 5 runs (252 to 253 atoms): 81 to 199 s each on 8 vCPUs (AMD EPYC, Intel Xeon).", "r²SCAN relaxations of forms, paths and saddles in the DFT code, 8 runs (252 to 253 atoms): 18 to 251 s each on one H100.", "r²SCAN single point, with a search for lower electronic states, in the DFT code, 5 runs (252 to 253 atoms): 83 to 106 s each on one H100.", "PBEsol stresses of the perfect crystal, for its lattice, in the DFT code (2 atoms): 13 s on 16 vCPUs (AMD EPYC).", "PBEsol single point, with a search for lower electronic states, in the DFT code, 3 runs (252 to 253 atoms): 43 to 47 s each on one H100.", "RPBE stresses of the perfect crystal, for its lattice, in the DFT code (2 atoms): 13 s on 16 vCPUs (AMD EPYC).", "RPBE single point, with a search for lower electronic states, in the DFT code, 3 runs (252 to 253 atoms): 44 to 45 s each on one H100.", "r²SCAN single point, with a search for lower electronic states, in the DFT code (252 atoms): 91 s on one H200.", "PBEsol single point, with a search for lower electronic states, in the DFT code (252 atoms): 43 s on one H200.", "RPBE single point, with a search for lower electronic states, in the DFT code (252 atoms): 50 s on one H200.", "r²SCAN relaxations of forms, paths and saddles in the DFT code, 3 runs (96 to 97 atoms): 165 to 523 s each on 8 vCPUs (AMD EPYC, Intel Xeon).", "r²SCAN single point, with a search for lower electronic states, in the DFT code, 4 runs (96 to 97 atoms): 660 to 737 s each on 8 vCPUs (AMD EPYC).", "PBEsol single point, with a search for lower electronic states, in the DFT code, 4 runs (96 to 97 atoms): 238 to 326 s each on 8 vCPUs (AMD EPYC).", "RPBE single point, with a search for lower electronic states, in the DFT code, 4 runs (96 to 97 atoms): 251 to 402 s each on 8 vCPUs (AMD EPYC)."]}